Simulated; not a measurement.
{"formula": "Ca6Sb2AsP", "space_group": "P2_1/c", "property": "point defect", "of": {"defect": "Fe on Ca's site", "site": ["Ca", "4e", 0.3712, 0.0525, 0.2526]}, "method": {"name": "HSE06 supercell at one k-point, with the atoms held where r²SCAN+rVV10 left them after a search in PBEsol, and corrected for its size", "program": "VASP 6.6.1, with our DFT code for the band gap and the permittivities, and pydefect 0.10.1 for the correction", "known_error": "Twelve levels of V to Ni in five semiconductors, none an oxide or halide, lay 0.2 eV too near the valence band on average and up to 0.75."}, "notes": ["Charges from +4 to −2 were calculated, in a supercell of 60 atoms whose images lie 10.8 Å apart. There, at one mean-value k-point, away from Γ, VASP relaxed 38 defect structures with PBEsol, and then, with r²SCAN+rVV10, the best at each charge that the defect held. A relaxation stops, often at its first step in the second functional, once it is predicted to gain under 4 meV more in the first or 8 meV in the second, and that gain is counted. One that runs out of steps may have up to 50 meV left. The size correction (after Kumagai and Oba) uses a static permittivity of 16 to 28 by axis. Of three sites it is on the one that is lowest at a charge of 0, by 0.35 and 0.40 eV in PBEsol. Its other charges were started only there, and on another site its levels may differ.", "Where Fe has a partly filled d or f shell, its levels are less sure, since its structures and spins come from semilocal functionals, and a hybrid too can misplace such a shell.", "An electron that might trap itself beside it wasn't sought. Only the nearest neighbours are listed, so longer bonds may be left out.", "The remaining notes are on the crystal's structure and ground state.", "The gap in r²SCAN+rVV10 is typically 20 to 30% too narrow, by our tests."], "values": {"host_band_gap_eV": 1.69, "stable_charges": [1, 0], "further_charges_may_be_stable": true, "transition_levels": [{"charges": "+1/0", "above_valence_band_eV": 0.41, "below_conduction_band_eV": 1.29}]}, "structure": {"cell": {"a": 7.446, "b": 7.862, "c": 12.933, "beta": 125.13}, "sites": [["Ca", "4e", 0.1357, 0.1926, 0.4413], ["Ca", "4e", 0.251, 0.6976, 0.4402], ["Ca", "4e", 0.3712, 0.0525, 0.2526], ["Sb", "4e", 0.2296, 0.0696, 0.7498], ["As", "2a", 0, 0, 0], ["P", "2d", 0.5, 0, 0.5]], "relaxed_in": "r²SCAN+rVV10", "starting_structure": "a calculated one from the Alexandria database"}, "ground_state": {"method": "r²SCAN+rVV10", "program": "our DFT code", "energy_above_hull_meV_per_atom": 13, "magnetic_order": "none"}, "notes_on_the_results": {"notes": ["VASP then ran HSE06 on seven of the defect's structures and on the perfect cell, with the atoms held. Those are the states that were stable in r²SCAN or might become so, with any other spin that lay lowest in PBEsol but that neither of the two could hold, and the hybrid hasn't tested any other charge. The valence-band top is the perfect cell's highest level, moved by r²SCAN's step from its k-point to the true top, and the gap of 1.7 eV is HSE06's by our DFT code. These values leave out spin–orbit coupling, which narrows the ground state's gap by 0.07 eV.", "As the Fermi level rises through the gap, the defect's charge goes from +1 to 0. (+1/0) lies 0.41 eV above the valence-band top and 1.29 eV below the conduction-band bottom. No negative state was found to be stable in the gap (though the crossing (0/−1) lies only 0.05 eV inside the conduction band).", "Counting from the valence-band top, the study from r²SCAN+rVV10's energies, in the same gap, has (+2/+1) at 0.06 eV; (+1/0) at 0.72 eV; (0/−1) at 1.48 eV.", "At a charge of 0, with four unpaired electrons and 97% of the atoms' spin on one Fe, it has 1 P at 2.40 Å, 1 As at 2.63 Å and 2 Sb at 2.73 to 2.86 Å, where Ca had 1 P at 2.79 Å, 1 As at 2.84 Å and 2 Sb at 3.14 Å, and lies 0.3 Å off the site, and one Sb atom has moved 0.7 Å towards the defect's site. At a charge of +1, with five unpaired electrons and 89% of the atoms' spin on one Fe, it has 1 P at 2.39 Å, 1 As at 2.52 Å and 2 Sb at 2.68 to 2.74 Å, where Ca had 1 P at 2.79 Å, 1 As at 2.84 Å and 2 Sb at 3.14 Å, and lies 0.3 Å off the site, and one Sb atom has moved 0.9 Å towards the defect's site.", "At a charge of +4 the run of a structure that isn't among the stable ones in r²SCAN didn't finish soundly, and is left out."]}, "run_times": {"this_property": ["Our DFT code, r²SCAN single point (20 atoms, 18 k-points): 20 s on 4 vCPUs (AMD EPYC).", "Our DFT code, r²SCAN single point (20 atoms, 72 k-points): 15 s on 16 vCPUs (AMD EPYC).", "Our DFT code, r²SCAN single point with band energies (20 atoms, 18 k-points, bands at 53 k-points): 15 s on 16 vCPUs (AMD EPYC).", "Our DFT code, r²SCAN single point with band energies (20 atoms, 18 k-points, bands at 5 k-points): 20 s on 4 vCPUs (AMD EPYC).", "Our DFT code, HSE06 single point (20 atoms, 24 k-points): 3.8 min on 32 vCPUs (AMD EPYC).", "Our DFT code, r²SCAN single point with band energies (20 atoms, 36 k-points, bands at 4 k-points): 11 s on 16 vCPUs (AMD EPYC).", "Our DFT code, r²SCAN DFPT Γ-point phonons, permittivity and Born charges with their ground state (20 atoms, 36 k-points, further k-points of its own for the field's response): 3.1 min on 16 vCPUs (Intel Xeon).", "pydefect, finite-size charge corrections, 43 runs: 2 to 4 s each on 4 vCPUs, summing to 1.8 min.", "Its runs, timed or not, include those on the perfect crystal, and the semilocal search for the defect's structures."]}}